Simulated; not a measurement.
{"formula": "Ti4C2SbTe", "space_group": "P-6m2", "property": "electric field gradients and quadrupole couplings", "method": {"name": "r²SCAN", "program": "dft", "known_error": "In our tests on 74 crystals, 83 quadrupole couplings of various elements lay typically 10% from the measured ones, and within 25% four times in five, though small ones can be far off."}, "notes": ["The gradients are for atoms at rest. Vzz is the tensor's principal value of largest size. A coupling is the size of eQVzz/h, for the isotope's tabulated quadrupole moment Q (Stone, IAEA, INDC(NDS)-0833, 2021). A site's number counts its element's sites in the structure's order.", "Spin–orbit coupling is left out, which can move the gradients at and beside Sb and Te. In our tests it moved some heavy elements' by next to nothing, and Bi's in Bi₂Se₃ by over half."], "caution": "Some of these results are doubtful; see the notes after them.", "structure": {"cell": {"a": 3.298, "c": 12.763}, "sites": [["Ti", "2g", 0, 0, 0.3372], ["Ti", "2h", "1/3", "2/3", 0.1707], ["C", "2i", "2/3", "1/3", 0.2539], ["Sb", "1a", 0, 0, 0], ["Te", "1d", "1/3", "2/3", 0.5]], "relaxed_in": "r²SCAN", "starting_structure": "a calculated one from the Open Quantum Materials Database"}, "values": {"sites": {"Ti1": {"Vzz_1e21_V_per_m2": 1.97, "asymmetry": 0.0, "isotope": "49Ti", "quadrupole_coupling_size_MHz": 11.8, "highest_NQR_line_MHz": 2.53}, "Ti2": {"Vzz_1e21_V_per_m2": 1.64, "asymmetry": 0.0, "isotope": "49Ti", "quadrupole_coupling_size_MHz": 9.77, "highest_NQR_line_MHz": 2.09}, "C": {"Vzz_1e21_V_per_m2": 0.19, "asymmetry": 0.0}, "Sb": {"Vzz_1e21_V_per_m2": -26.6, "asymmetry": 0.0, "Vzz_axis": "along c", "isotope": "121Sb", "quadrupole_coupling_size_MHz": 349, "highest_NQR_line_MHz": 105}, "Te": {"Vzz_1e21_V_per_m2": 0.85, "asymmetry": 0.0}}}, "ground_state": {"method": "r²SCAN", "program": "dft", "energy_above_hull_meV_per_atom": 63, "magnetic_order": "none"}, "notes_on_the_results": {"notes": ["By Löwdin's projections, Sb's p orbital along the axis of Vzz holds 1.39 electrons, and the two across it 1.12 each on average. These counts move charge from anions to cations, so they compare only between sites with like neighbours, and to about 0.03 electron. In our tests such counts followed large changes of a gradient, but not always those of about 10%.", "At Ti1, Ti2, C and Te, a coarser mesh of k-points may change the gradient by up to a quarter, or by 0.04 × 10²¹ V/m² where it is small."]}, "run_times": {"this_property": ["r²SCAN single point with electric field gradients (8 atoms, 4,375 k-points): 14 s on 16 vCPUs (AMD EPYC).", "r²SCAN single point with electric field gradients (8 atoms, 1,805 k-points): 25 s on 4 vCPUs (AMD EPYC).", "r²SCAN single point (8 atoms, 900 k-points): 21 s on 4 vCPUs (AMD EPYC).", "Together these used 6.8 vCPU-minutes."]}}